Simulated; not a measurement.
{"formula": "KAuCl4", "space_group": "P2_1/c", "property": "refractive index and optical absorption", "method": {"name": "r²SCAN+rVV10 by independent particles, moved to HSE06's gap, without excitons, local fields, phonons or spin–orbit coupling", "program": "dft", "known_error": "In our tests on 54 crystals with direct gaps over 1.2 eV, it missed the refractive index measured below the gap by 3% on average, while Abbe numbers were about a quarter too high, and absorption near the edge was often only half the measured."}, "notes": ["If p, d or f levels of Au form a band edge, spin–orbit coupling mixes them, which can brighten a weak or forbidden transition, though not one that parity forbids, and can shrink the spread between polarisations.", "If this gap lies between the filled and the empty d levels of Au, excitations within that shell can absorb light far below it.", "The onsets share the error of HSE06's gap. In our one test on a compound with trivalent Cu, Ag or Au, the mixed-valent AgO, HSE06's gap was a few tenths of an eV narrower than the measured one, though it often overstates other metals' gaps between d levels.", "The remaining notes are on the crystal's structure and ground state.", "In our tests on compounds of Rh, Ir, Pd, Pt or Au with oxygen or a halogen, the gap in r²SCAN+rVV10 was typically 30 to 50% narrower than HSE06's, which may itself be too wide."], "structure": {"cell": {"a": 8.537, "b": 6.308, "c": 12.076, "beta": 96.08}, "sites": [["K", "4e", 0.2085, 0.0504, 0.6816], ["Au", "2a", 0, 0, 0], ["Au", "2b", 0.5, 0, 0], ["Cl", "4e", 0.0995, 0.5494, 0.6831], ["Cl", "4e", 0.1334, 0.7035, 0.9512], ["Cl", "4e", 0.3275, 0.2415, 0.4287], ["Cl", "4e", 0.4921, 0.6587, 0.3281]], "relaxed_in": "r²SCAN+rVV10", "starting_structure": "a measured one from the Crystallography Open Database"}, "values": {"refractive_index_at_long_wavelengths": 1.95, "electronic_permittivity": 3.79, "refractive_index_at_589_nm": 2.05, "refractive_index_at_589_nm_by_polarisation": {"at 9° from a": 1.86, "along b": 2.07, "nearly perpendicular to the ab plane": 2.2}, "birefringence_at_long_wavelengths": 0.274, "birefringence_at_589_nm": 0.337, "abbe_number": null, "onset_of_direct_absorption_at_1_per_μm_eV": 3.01, "onset_above_band_gap_eV": 0.45, "onset_of_direct_absorption_at_10_per_μm_eV": 3.4, "direct_absorption_at_589_nm_per_μm": 0, "efficiency_of_an_ideal_solar_cell_0.5_μm_thick_by_direct_absorption_percent": 4.6}, "ground_state": {"method": "r²SCAN+rVV10", "program": "dft", "energy_above_hull_meV_per_atom": 0, "magnetic_order": "none"}, "notes_on_the_results": {"notes": ["Every transition is moved up by 1.00 eV, which makes the least direct gap 2.56 eV, as in HSE06. That is also its band gap.", "The transition across r²SCAN+rVV10's least direct gap, at Γ, is forbidden or nearly so: its Kane energy 2|p|²/m is under 0.01 eV. The first transition at that point whose mean Kane energy is 1 eV or more lies 2.37 eV higher.", "Direct absorption that is under 1 per μm, but can still matter in a thick piece, begins at the least direct gap of 2.56 eV.", "Some polarisation reaches 1 per μm at 2.91 eV, and at 3.03 eV all of them do, a spread of 0.12 eV. The first polarisation lies at 41° from a and the last along b, 90° apart. In between, the strongest absorption falls back to 1.5 per μm, at 3.02 eV.", "Up to 10 eV, the mean ε₂, smoothed by 0.1 eV, has peaks of 3.8 at 4.0 eV, 4.5 at 5.8 eV and 2.8 at 8.3 eV.", "The mean index rises by 0.0995 from 656 to 486 nm, for an Abbe number of 10.5, which doesn't count, since the crystal absorbs at or near those wavelengths.", "Sunlight (AM1.5G) offers 5.5 mA/cm² above the band gap of 2.56 eV, of which a film 500 nm thick on a mirror, with no reflection at its front, absorbs 2.2. With only the radiative loss of a perfect absorber with that gap, a film's efficiency would be 4.6%.", "In hindsight, the test on AgO probably shows no error of HSE06's."]}, "run_times": {"this_property": ["HSE06 single point with band energies (24 atoms, 18 k-points, bands at 6 k-points): 41 s on 32 vCPUs (AMD EPYC).", "r²SCAN+rVV10 single point with independent-particle optics, 2 runs (24 atoms, 32 k-points): 23 s (1 k-point for the optics, 43 empty bands) and 7.2 min (116 empty bands, k·p interpolation between the k-points) on 16 vCPUs (AMD EPYC).", "Together these used 2.4 vCPU-hours."]}}